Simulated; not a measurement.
{"formula": "RbKNa2Br4", "space_group": "P2/m", "property": "Bader charges", "method": {"name": "r²SCAN+rVV10, with Bader's analysis of the density", "program": "our DFT code", "known_error": "In our tests on over 100 crystals, our DFT code's and VASP's mean charges of an element differed by 0.01 e in the median, and by about 0.3 e at most, in perchlorates, where our DFT code's match a calculation with all the electrons."}, "notes": ["A Bader charge is not an oxidation state: in a salt it's usually smaller, and in an alloy it also counts how the atoms share the space.", "Our own script averages the atoms' charges, and gives any maximum of the density on a bond between two like atoms of a non-metal or metalloid to those atoms.", "The remaining notes are on the crystal's structure and ground state.", "The gap of a halide in r²SCAN+rVV10 is typically 25 to 35% too narrow, by our tests."], "values": {"mean_charges_e": {"Rb": 0.82, "K": 0.83, "Na": 0.88, "Br": -0.85}, "mean_basin_volumes_Å3": {"Rb": 27.7, "K": 21.9, "Na": 10.0, "Br": 45.0}}, "structure": {"cell": {"a": 7.656, "b": 4.412, "c": 7.822, "beta": 108.99}, "sites": [["Rb", "1a", 0, 0, 0], ["K", "1e", 0.5, 0.5, 0], ["Na", "1f", 0, 0.5, 0.5], ["Na", "1g", 0.5, 0, 0.5], ["Br", "2m", 0.2457, 0, 0.7198], ["Br", "2n", 0.2674, 0.5, 0.2851]], "relaxed_in": "r²SCAN+rVV10", "starting_structure": "a calculated one from the Alexandria database"}, "ground_state": {"method": "r²SCAN+rVV10", "program": "our DFT code", "energy_above_hull_meV_per_atom": 24, "magnetic_order": "none"}, "run_times": {"this_property": ["Our DFT code, r²SCAN+rVV10 single point with Bader charges (8 atoms, 144 k-points): 22 s on 4 vCPUs (Intel Xeon)."]}}